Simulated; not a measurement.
{"material": "amorphous Sn₀.₈Si₀.₂O₂ on GaN", "family": "amorphous insulators on GaN and silicon carbide", "design": {"channel": "GaN", "host": "Sn", "guest": "Si", "share": 0.2, "nitrogen": 0}, "what": "one periodic stack of amorphous Sn₀.₈Si₀.₂O₂ and GaN(0001), with two interfaces", "formula": "Ga120Sn32H18N120O89Si8", "method": "Quenched from the melt with the learned potential PET-MAD, and partly relaxed in r²SCAN with the channel's inner planes held. The barriers use this stack's line-up, HSE06 edges for the channel, and dielectric-dependent PBE0 edges for the vibrating glass. The channel is two mirrored halves, whose backs are capped with hydrogen and face each other across a gap.", "check_against_measurements": {"summary": "Barriers for holes were compared with 18 photoemission values from three groups, mostly of simple oxides on GaN. A change of insulator within one group's values was 0.63 eV off, against 1.03 eV for predicting no change, but among the metal oxides alone it was hardly better than predicting no change. Barriers for electrons failed the same check (1.6 eV off, no better than no change), and oxynitrides, the interface's own dipole and the other properties are unchecked.", "properties": {"barrier for holes": {"bar": "missed, with an error in a change of 0.63 eV, where 0.5 was allowed and predicting no change gives 1.03", "least_change_taken_as_resolved": "0.65 eV"}}, "failed": {"barrier for electrons": "an error in a change of 1.63 eV, against a bar of 0.50 and 1.60 for predicting no change"}}, "known_limit": "Against 12 measured cases on GaN and SiC, ten of this method's conduction edges were within about 0.8 eV, as often high as low. MgO's was about 3 eV too low, and that of an oxide of Al and Ti 1.5 eV too high. So a change in the barrier for electrons between insulators was no better than predicting none.", "caveats": ["By our own rule, a cell is partly crystallised if its cations' strongest Bragg peak is over half a perfect crystal's. Glassy ones have 0.15 to 0.4 of it, and some lie between.", "The hybrid's gaps of these glasses can miss those of real films by about 2 eV either way. Silica's is 9.9 eV against a measured 8.9 (Afanas'ev and Stesmans, 2000), and MgO's barriers on GaN are 2.3 eV for holes and 0.1 for electrons, against a measured 1.2 and 2.8 (Supardan and colleagues, 2019)."], "quench_ps": 14.1, "partly_crystallised": false, "strongest_bragg_peak_of_the_cations": 0.215, "barriers_ev": {"electrons": -0.765, "holes": 1.673}, "r2scan_gap_at_one_k_point_ev": 1.647, "largest_force_left_ev_angstrom": 0.127, "structure_from_learned_potential": {"lattice_angstrom": [[9.567, 5.524, 0.0], [-9.567, 5.524, 0.0], [0.0, 0.0, 47.391]], "sites_fractional": [["Ga", 0.9996, 0.5016, 0.5922], ["Ga", 0.1681, 0.8376, 0.5893], ["Ga", 0.002, 0.0007, 0.5924], ["Ga", 0.1646, 0.3336, 0.5919], ["Ga", 0.325, 0.6707, 0.5955], ["Ga", 0.3346, 0.1691, 0.592], ["Ga", 0.5006, 0.5039, 0.5907], ["Ga", 0.667, 0.8335, 0.5926], ["Ga", 0.5032, 0.0035, 0.5917], ["Ga", 0.6658, 0.335, 0.5928], ["Ga", 0.8344, 0.6686, 0.5934], ["Ga", 0.8364, 0.1689, 0.5917], ["N", 0.1641, 0.6688, 0.5776], ["N", 0.3384, 0.0047, 0.5777], ["N", 0.1678, 0.1666, 0.5784], ["N", 0.3314, 0.5052, 0.58], ["N", 0.4978, 0.8322, 0.5802], ["N", 0.5004, 0.3362, 0.5782], ["N", 0.6688, 0.6694, 0.5783], ["N", 0.8338, 0.0009, 0.5788], ["N", 0.6695, 0.1699, 0.5786], ["N", 0.8318, 0.5011, 0.5793], ["N", 0.9979, 0.8333, 0.5779], ["N", 0.999, 0.335, 0.5779], ["Ga", 0.1666, 0.6665, 0.5372], ["Ga", 0.3344, 0.001, 0.537], ["Ga", 0.1668, 0.1662, 0.5375], ["Ga", 0.3327, 0.5012, 0.5381], ["Ga", 0.4992, 0.8324, 0.5383], ["Ga", 0.5002, 0.3334, 0.5373], ["Ga", 0.6678, 0.6675, 0.5374], ["Ga", 0.8335, 1.0, 0.5377], ["Ga", 0.6672, 0.1674, 0.5375], ["Ga", 0.8332, 0.5003, 0.538], ["Ga", 0.999, 0.833, 0.5372], ["Ga", 0.9996, 0.3335, 0.5373], ["N", 0.0, 0.5, 0.5237], ["N", 0.1667, 0.8333, 0.5237], ["N", 0.0, 0.0, 0.5237], ["N", 0.1667, 0.3333, 0.5237], ["N", 0.3333, 0.6667, 0.5237], ["N", 0.3333, 0.1667, 0.5237], ["N", 0.5, 0.5, 0.5237], ["N", 0.6667, 0.8333, 0.5237], ["N", 0.5, 0.0, 0.5237], ["N", 0.6667, 0.3333, 0.5237], ["N", 0.8333, 0.6667, 0.5237], ["N", 0.8333, 0.1667, 0.5237], ["Ga", 0.0, 0.5, 0.4824], ["Ga", 0.1667, 0.8333, 0.4824], ["Ga", 0.0, 0.0, 0.4824], ["Ga", 0.1667, 0.3333, 0.4824], ["Ga", 0.3333, 0.6667, 0.4824], ["Ga", 0.3333, 0.1667, 0.4824], ["Ga", 0.5, 0.5, 0.4824], ["Ga", 0.6667, 0.8333, 0.4824], ["Ga", 0.5, 0.0, 0.4824], ["Ga", 0.6667, 0.3333, 0.4824], ["Ga", 0.8333, 0.6667, 0.4824], ["Ga", 0.8333, 0.1667, 0.4824], ["N", 0.1667, 0.6667, 0.4689], ["N", 0.3333, 1.0, 0.4689], ["N", 0.1667, 0.1667, 0.4689], ["N", 0.3333, 0.5, 0.4689], ["N", 0.5, 0.8333, 0.4689], ["N", 0.5, 0.3333, 0.4689], ["N", 0.6667, 0.6667, 0.4689], ["N", 0.8333, 1.0, 0.4689], ["N", 0.6667, 0.1667, 0.4689], ["N", 0.8333, 0.5, 0.4689], ["N", 0.0, 0.8333, 0.4689], ["N", 1.0, 0.3333, 0.4689], ["Ga", 0.1667, 0.6667, 0.4276], ["Ga", 0.3333, 1.0, 0.4276], ["Ga", 0.1667, 0.1667, 0.4276], ["Ga", 0.3333, 0.5, 0.4276], ["Ga", 0.5, 0.8333, 0.4276], ["Ga", 0.5, 0.3333, 0.4276], ["Ga", 0.6667, 0.6667, 0.4276], ["Ga", 0.8333, 1.0, 0.4276], ["Ga", 0.6667, 0.1667, 0.4276], ["Ga", 0.8333, 0.5, 0.4276], ["Ga", 0.0, 0.8333, 0.4276], ["Ga", 1.0, 0.3333, 0.4276], ["N", 0.0, 0.5, 0.4141], ["N", 0.1667, 0.8333, 0.4141], ["N", 0.0, 0.0, 0.4141], ["N", 0.1667, 0.3333, 0.4141], ["N", 0.3333, 0.6667, 0.4141], ["N", 0.3333, 0.1667, 0.4141], ["N", 0.5, 0.5, 0.4141], ["N", 0.6667, 0.8333, 0.4141], ["N", 0.5, 0.0, 0.4141], ["N", 0.6667, 0.3333, 0.4141], ["N", 0.8333, 0.6667, 0.4141], ["N", 0.8333, 0.1667, 0.4141], ["Ga", 0.0, 0.5, 0.3728], ["Ga", 0.1667, 0.8333, 0.3728], ["Ga", 0.0, 0.0, 0.3728], ["Ga", 0.1667, 0.3333, 0.3728], ["Ga", 0.3333, 0.6667, 0.3728], ["Ga", 0.3333, 0.1667, 0.3728], ["Ga", 0.5, 0.5, 0.3728], ["Ga", 0.6667, 0.8333, 0.3728], ["Ga", 0.5, 0.0, 0.3728], ["Ga", 0.6667, 0.3333, 0.3728], ["Ga", 0.8333, 0.6667, 0.3728], ["Ga", 0.8333, 0.1667, 0.3728], ["N", 0.1667, 0.6667, 0.3593], ["N", 0.3333, 1.0, 0.3593], ["N", 0.1667, 0.1667, 0.3593], ["N", 0.3333, 0.5, 0.3593], ["N", 0.5, 0.8333, 0.3593], ["N", 0.5, 0.3333, 0.3593], ["N", 0.6667, 0.6667, 0.3593], ["N", 0.8333, 1.0, 0.3593], ["N", 0.6667, 0.1667, 0.3593], ["N", 0.8333, 0.5, 0.3593], ["N", 0.0, 0.8333, 0.3593], ["N", 1.0, 0.3333, 0.3593], ["H", 0.3333, 1.0, 0.3378], ["H", 0.1667, 0.1667, 0.3378], ["H", 0.3333, 0.5, 0.3378], ["H", 0.5, 0.8333, 0.3378], ["H", 0.6667, 0.6667, 0.3378], ["H", 0.6667, 0.1667, 0.3378], ["H", 0.8333, 0.5, 0.3378], ["H", 0.0, 0.8333, 0.3378], ["H", 1.0, 0.3333, 0.3378], ["Ga", 0.9998, 0.5, 0.0003], ["Ga", 0.1664, 0.8338, 0.0016], ["Ga", 0.0011, 0.0016, 0.9974], ["Ga", 0.1605, 0.3333, 0.0003], ["Ga", 0.3324, 0.6581, 0.9987], ["Ga", 0.3334, 0.169, 0.0008], ["Ga", 0.5017, 0.5002, 0.0035], ["Ga", 0.6738, 0.8286, 0.9977], ["Ga", 0.4972, 0.998, 0.9999], ["Ga", 0.6668, 0.3306, 0.9995], ["Ga", 0.8371, 0.6663, 0.999], ["Ga", 0.8311, 0.165, 0.9992], ["N", 0.1692, 0.6658, 0.0132], ["N", 0.3328, 0.0012, 0.0139], ["N", 0.1665, 0.1687, 0.0134], ["N", 0.3306, 0.4944, 0.0149], ["N", 0.5014, 0.8292, 0.011], ["N", 0.5015, 0.3319, 0.0141], ["N", 0.6712, 0.6649, 0.0145], ["N", 0.8345, 0.0006, 0.0126], ["N", 0.6643, 0.1631, 0.0136], ["N", 0.833, 0.4981, 0.0133], ["N", 1.0, 0.8351, 0.0134], ["N", 0.9954, 0.3329, 0.0139], ["Ga", 0.1673, 0.6662, 0.0545], ["Ga", 0.3336, 0.0004, 0.0549], ["Ga", 0.1661, 0.1666, 0.0543], ["Ga", 0.3323, 0.4991, 0.0553], ["Ga", 0.5007, 0.8324, 0.0534], ["Ga", 0.5005, 0.3328, 0.055], ["Ga", 0.6684, 0.6675, 0.0549], ["Ga", 0.8338, 0.0001, 0.0537], ["Ga", 0.6668, 0.1664, 0.0544], ["Ga", 0.8331, 0.5, 0.0544], ["Ga", 0.9995, 0.834, 0.0543], ["Ga", 0.9992, 0.3331, 0.0548], ["N", 0.0, 0.5, 0.0683], ["N", 0.1667, 0.8333, 0.0683], ["N", 0.0, 0.0, 0.0683], ["N", 0.1667, 0.3333, 0.0683], ["N", 0.3333, 0.6667, 0.0683], ["N", 0.3333, 0.1667, 0.0683], ["N", 0.5, 0.5, 0.0683], ["N", 0.6667, 0.8333, 0.0683], ["N", 0.5, 0.0, 0.0683], ["N", 0.6667, 0.3333, 0.0683], ["N", 0.8333, 0.6667, 0.0683], ["N", 0.8333, 0.1667, 0.0683], ["Ga", 0.0, 0.5, 0.1096], ["Ga", 0.1667, 0.8333, 0.1096], ["Ga", 0.0, 0.0, 0.1096], ["Ga", 0.1667, 0.3333, 0.1096], ["Ga", 0.3333, 0.6667, 0.1096], ["Ga", 0.3333, 0.1667, 0.1096], ["Ga", 0.5, 0.5, 0.1096], ["Ga", 0.6667, 0.8333, 0.1096], ["Ga", 0.5, 0.0, 0.1096], ["Ga", 0.6667, 0.3333, 0.1096], ["Ga", 0.8333, 0.6667, 0.1096], ["Ga", 0.8333, 0.1667, 0.1096], ["N", 0.1667, 0.6667, 0.1231], ["N", 0.3333, 1.0, 0.1231], ["N", 0.1667, 0.1667, 0.1231], ["N", 0.3333, 0.5, 0.1231], ["N", 0.5, 0.8333, 0.1231], ["N", 0.5, 0.3333, 0.1231], ["N", 0.6667, 0.6667, 0.1231], ["N", 0.8333, 1.0, 0.1231], ["N", 0.6667, 0.1667, 0.1231], ["N", 0.8333, 0.5, 0.1231], ["N", 0.0, 0.8333, 0.1231], ["N", 1.0, 0.3333, 0.1231], ["Ga", 0.1667, 0.6667, 0.1644], ["Ga", 0.3333, 1.0, 0.1644], ["Ga", 0.1667, 0.1667, 0.1644], ["Ga", 0.3333, 0.5, 0.1644], ["Ga", 0.5, 0.8333, 0.1644], ["Ga", 0.5, 0.3333, 0.1644], ["Ga", 0.6667, 0.6667, 0.1644], ["Ga", 0.8333, 1.0, 0.1644], ["Ga", 0.6667, 0.1667, 0.1644], ["Ga", 0.8333, 0.5, 0.1644], ["Ga", 0.0, 0.8333, 0.1644], ["Ga", 1.0, 0.3333, 0.1644], ["N", 0.0, 0.5, 0.1779], ["N", 0.1667, 0.8333, 0.1779], ["N", 0.0, 0.0, 0.1779], ["N", 0.1667, 0.3333, 0.1779], ["N", 0.3333, 0.6667, 0.1779], ["N", 0.3333, 0.1667, 0.1779], ["N", 0.5, 0.5, 0.1779], ["N", 0.6667, 0.8333, 0.1779], ["N", 0.5, 0.0, 0.1779], ["N", 0.6667, 0.3333, 0.1779], ["N", 0.8333, 0.6667, 0.1779], ["N", 0.8333, 0.1667, 0.1779], ["Ga", 0.0, 0.5, 0.2192], ["Ga", 0.1667, 0.8333, 0.2192], ["Ga", 0.0, 0.0, 0.2192], ["Ga", 0.1667, 0.3333, 0.2192], ["Ga", 0.3333, 0.6667, 0.2192], ["Ga", 0.3333, 0.1667, 0.2192], ["Ga", 0.5, 0.5, 0.2192], ["Ga", 0.6667, 0.8333, 0.2192], ["Ga", 0.5, 0.0, 0.2192], ["Ga", 0.6667, 0.3333, 0.2192], ["Ga", 0.8333, 0.6667, 0.2192], ["Ga", 0.8333, 0.1667, 0.2192], ["N", 0.1667, 0.6667, 0.2327], ["N", 0.3333, 1.0, 0.2327], ["N", 0.1667, 0.1667, 0.2327], ["N", 0.3333, 0.5, 0.2327], ["N", 0.5, 0.8333, 0.2327], ["N", 0.5, 0.3333, 0.2327], ["N", 0.6667, 0.6667, 0.2327], ["N", 0.8333, 1.0, 0.2327], ["N", 0.6667, 0.1667, 0.2327], ["N", 0.8333, 0.5, 0.2327], ["N", 0.0, 0.8333, 0.2327], ["N", 1.0, 0.3333, 0.2327], ["H", 0.3333, 1.0, 0.2542], ["H", 0.1667, 0.1667, 0.2542], ["H", 0.3333, 0.5, 0.2542], ["H", 0.5, 0.8333, 0.2542], ["H", 0.6667, 0.6667, 0.2542], ["H", 0.6667, 0.1667, 0.2542], ["H", 0.8333, 0.5, 0.2542], ["H", 0.0, 0.8333, 0.2542], ["H", 1.0, 0.3333, 0.2542], ["O", 0.7297, 0.8354, 0.9027], ["O", 0.4939, 0.1729, 0.9175], ["O", 0.5671, 0.9468, 0.9143], ["Sn", 0.0555, 0.2125, 0.8658], ["Sn", 0.3213, 0.0037, 0.9365], ["Sn", 0.1868, 0.0689, 0.8174], ["Sn", 0.9746, 0.3437, 0.9339], ["O", 0.0307, 0.0173, 0.9598], ["O", 0.0251, 0.0938, 0.7451], ["O", 0.9848, 0.4927, 0.8206], ["Sn", 0.5592, 0.8611, 0.7071], ["Si", 0.5726, 0.8119, 0.9033], ["O", 0.1839, 0.0091, 0.6741], ["Si", 0.538, 0.1274, 0.819], ["O", 0.3885, 0.9155, 0.6871], ["O", 0.5071, 0.0194, 0.6311], ["O", 0.4845, 0.9802, 0.8359], ["Sn", 0.442, 0.0731, 0.7158], ["Si", 0.9493, 0.6309, 0.7454], ["O", 0.1158, 0.6812, 0.7435], ["O", 0.8301, 0.7519, 0.8595], ["O", 0.0663, 0.2832, 0.7954], ["O", 0.6879, 0.0055, 0.6771], ["O", 0.3677, 0.5018, 0.8159], ["O", 0.2273, 0.9826, 0.8527], ["Sn", 0.1381, 0.099, 0.7085], ["O", 0.8722, 0.6672, 0.9607], ["O", 0.3081, 0.2269, 0.7881], ["O", 0.0358, 0.5267, 0.9076], ["O", 0.6171, 0.497, 0.6802], ["O", 0.9819, 0.9781, 0.6311], ["O", 0.2275, 0.2405, 0.8418], ["Sn", 0.0093, 0.8289, 0.6566], ["O", 0.0192, 0.8955, 0.714], ["Si", 0.7523, 0.5933, 0.8485], ["Sn", 0.6749, 0.1722, 0.6551], ["O", 0.1011, 0.7225, 0.8607], ["O", 0.0602, 0.2459, 0.9085], ["O", 0.5831, 0.3939, 0.7895], ["O", 0.8379, 0.6781, 0.6328], ["O", 0.988, 0.9644, 0.8094], ["O", 0.9065, 0.7355, 0.7604], ["Sn", 0.9871, 0.5137, 0.8651], ["Sn", 0.5262, 0.3571, 0.9366], ["O", 0.3547, 0.6703, 0.7261], ["Sn", 0.8396, 0.9983, 0.6544], ["O", 0.8187, 0.1823, 0.9605], ["O", 0.2976, 0.9828, 0.7466], ["O", 0.485, 0.6663, 0.9216], ["Sn", 0.0449, 0.6791, 0.936], ["Sn", 0.2804, 0.8419, 0.8387], ["Si", 0.4048, 0.5424, 0.9436], ["O", 0.3486, 0.7977, 0.7726], ["O", 0.8074, 0.3047, 0.6822], ["O", 0.2314, 0.9125, 0.8011], ["O", 0.1586, 0.5159, 0.6758], ["O", 0.7114, 0.8138, 0.9614], ["O", 0.6667, 0.8186, 0.8194], ["O", 0.01, 0.1392, 0.6814], ["O", 0.3337, 0.3737, 0.6755], ["Sn", 0.1358, 0.3337, 0.6672], ["Sn", 0.1597, 0.4716, 0.8129], ["O", 0.6539, 0.5285, 0.9165], ["O", 0.0094, 0.508, 0.9608], ["Sn", 0.0929, 0.8952, 0.885], ["O", 0.7997, 0.5974, 0.8163], ["O", 0.3567, 0.1768, 0.6311], ["O", 0.797, 0.4924, 0.8656], ["Sn", 0.4936, 0.6821, 0.8369], ["O", 0.0105, 0.009, 0.8708], ["Sn", 0.4376, 0.3649, 0.8213], ["Sn", 0.4578, 0.31, 0.7555], ["Sn", 0.3365, 0.9937, 0.6531], ["Sn", 0.4945, 0.3429, 0.6544], ["O", 0.6763, 0.8267, 0.6318], ["O", 0.5938, 0.2681, 0.7339], ["O", 0.3138, 0.5889, 0.9624], ["O", 0.2045, 0.0671, 0.9127], ["O", 0.7039, 0.2395, 0.8177], ["O", 0.5092, 0.51, 0.9644], ["Sn", 0.7964, 0.3584, 0.7208], ["Sn", 0.6494, 0.1338, 0.9334], ["O", 0.886, 0.2657, 0.7392], ["O", 0.6522, 0.3173, 0.9609], ["O", 0.4928, 0.7668, 0.8728], ["O", 0.8705, 0.4803, 0.7637], ["O", 0.1848, 0.3442, 0.7187], ["O", 0.3409, 0.1979, 0.7201], ["Sn", 0.8789, 0.8787, 0.7411], ["O", 0.0928, 0.7107, 0.6678], ["O", 0.6534, 0.321, 0.6318], ["O", 0.2165, 0.8375, 0.9101], ["O", 0.2993, 0.6761, 0.8283], ["O", 0.4736, 0.4856, 0.7429], ["O", 0.8174, 0.1466, 0.6312], ["O", 0.4832, 0.0151, 0.9612], ["O", 0.3363, 0.1819, 0.9608], ["Sn", 0.16, 0.1866, 0.9379], ["O", 0.6921, 0.8346, 0.7329], ["O", 0.4522, 0.1992, 0.8327], ["O", 0.1289, 0.2873, 0.6282], ["O", 0.8061, 0.2687, 0.9097], ["O", 0.8762, 0.5628, 0.7154], ["O", 0.0117, 0.5016, 0.6302], ["O", 0.1909, 0.5196, 0.769], ["Si", 0.3455, 0.943, 0.775], ["O", 0.2834, 0.6883, 0.6326], ["Sn", 0.8473, 0.923, 0.8401], ["Sn", 0.0608, 0.2939, 0.7539], ["Si", 0.2513, 0.6673, 0.7516], ["O", 0.5763, 0.5305, 0.8474], ["O", 0.8698, 0.1103, 0.8482], ["Sn", 0.7893, 0.4287, 0.8016], ["O", 0.5012, 0.1774, 0.676], ["O", 0.8349, 0.83, 0.6754], ["O", 0.1824, 0.8364, 0.9627], ["O", 0.5217, 0.5088, 0.6293], ["O", 0.1042, 0.4143, 0.8567], ["O", 0.1737, 0.8852, 0.6266], ["O", 0.9478, 0.7577, 0.9116], ["O", 0.3429, 0.3856, 0.9273], ["Si", 0.1359, 0.6095, 0.6509], ["Sn", 0.7653, 0.7235, 0.9316], ["O", 0.4876, 0.0798, 0.786], ["Sn", 0.389, 0.5119, 0.7091], ["Sn", 0.6641, 0.6648, 0.6564], ["O", 0.5206, 0.6852, 0.6852], ["O", 0.1113, 0.311, 0.9618], ["O", 0.5632, 0.0048, 0.7314]]}, "structure_after_r2scan": {"lattice_angstrom": [[9.567, 5.524, 0.0], [-9.567, 5.524, 0.0], [0.0, 0.0, 47.391]], "sites_fractional": [["Ga", 0.0001, 0.5014, 0.592], ["Ga", 0.1685, 0.8379, 0.5889], ["Ga", 0.0016, 0.0007, 0.5917], ["Ga", 0.1648, 0.3333, 0.5915], ["Ga", 0.3249, 0.67, 0.5953], ["Ga", 0.3351, 0.1694, 0.5918], ["Ga", 0.501, 0.5038, 0.5906], ["Ga", 0.667, 0.8327, 0.5926], ["Ga", 0.5028, 0.0028, 0.5919], ["Ga", 0.6668, 0.3349, 0.5924], ["Ga", 0.8346, 0.6683, 0.5927], ["Ga", 0.8362, 0.1683, 0.5914], ["N", 0.1646, 0.6689, 0.5776], ["N", 0.339, 0.005, 0.5777], ["N", 0.1681, 0.1665, 0.5783], ["N", 0.3321, 0.5052, 0.58], ["N", 0.498, 0.8319, 0.5803], ["N", 0.5011, 0.3362, 0.5783], ["N", 0.669, 0.6693, 0.5783], ["N", 0.8332, 0.0003, 0.5787], ["N", 0.6692, 0.169, 0.5787], ["N", 0.8325, 0.5011, 0.5791], ["N", 0.9983, 0.8336, 0.5778], ["N", 0.9991, 0.3344, 0.578], ["Ga", 0.1666, 0.6664, 0.5371], ["Ga", 0.3347, 0.0012, 0.5369], ["Ga", 0.1669, 0.1664, 0.5373], ["Ga", 0.3329, 0.5013, 0.538], ["Ga", 0.4991, 0.8324, 0.5382], ["Ga", 0.5003, 0.3335, 0.5372], ["Ga", 0.6677, 0.6674, 0.5373], ["Ga", 0.8332, 0.9999, 0.5375], ["Ga", 0.6671, 0.1672, 0.5374], ["Ga", 0.8334, 0.5004, 0.5377], ["Ga", 0.9991, 0.833, 0.537], ["Ga", 0.9997, 0.3335, 0.5372], ["N", 0.0, 0.5, 0.5237], ["N", 0.1667, 0.8333, 0.5237], ["N", 0.0, 0.0, 0.5237], ["N", 0.1667, 0.3333, 0.5237], ["N", 0.3333, 0.6667, 0.5237], ["N", 0.3333, 0.1667, 0.5237], ["N", 0.5, 0.5, 0.5237], ["N", 0.6667, 0.8333, 0.5237], ["N", 0.5, 0.0, 0.5237], ["N", 0.6667, 0.3333, 0.5237], ["N", 0.8333, 0.6667, 0.5237], ["N", 0.8333, 0.1667, 0.5237], ["Ga", 0.0, 0.5, 0.4824], ["Ga", 0.1667, 0.8333, 0.4824], ["Ga", 0.0, 0.0, 0.4824], ["Ga", 0.1667, 0.3333, 0.4824], ["Ga", 0.3333, 0.6667, 0.4824], ["Ga", 0.3333, 0.1667, 0.4824], ["Ga", 0.5, 0.5, 0.4824], ["Ga", 0.6667, 0.8333, 0.4824], ["Ga", 0.5, 0.0, 0.4824], ["Ga", 0.6667, 0.3333, 0.4824], ["Ga", 0.8333, 0.6667, 0.4824], ["Ga", 0.8333, 0.1667, 0.4824], ["N", 0.1667, 0.6667, 0.4689], ["N", 0.3333, 1.0, 0.4689], ["N", 0.1667, 0.1667, 0.4689], ["N", 0.3333, 0.5, 0.4689], ["N", 0.5, 0.8333, 0.4689], ["N", 0.5, 0.3333, 0.4689], ["N", 0.6667, 0.6667, 0.4689], ["N", 0.8333, 1.0, 0.4689], ["N", 0.6667, 0.1667, 0.4689], ["N", 0.8333, 0.5, 0.4689], ["N", 0.0, 0.8333, 0.4689], ["N", 1.0, 0.3333, 0.4689], ["Ga", 0.1667, 0.6667, 0.4276], ["Ga", 0.3333, 1.0, 0.4276], ["Ga", 0.1667, 0.1667, 0.4276], ["Ga", 0.3333, 0.5, 0.4276], ["Ga", 0.5, 0.8333, 0.4276], ["Ga", 0.5, 0.3333, 0.4276], ["Ga", 0.6667, 0.6667, 0.4276], ["Ga", 0.8333, 1.0, 0.4276], ["Ga", 0.6667, 0.1667, 0.4276], ["Ga", 0.8333, 0.5, 0.4276], ["Ga", 0.0, 0.8333, 0.4276], ["Ga", 1.0, 0.3333, 0.4276], ["N", 0.0, 0.5, 0.4141], ["N", 0.1667, 0.8333, 0.4141], ["N", 0.0, 0.0, 0.4141], ["N", 0.1667, 0.3333, 0.4141], ["N", 0.3333, 0.6667, 0.4141], ["N", 0.3333, 0.1667, 0.4141], ["N", 0.5, 0.5, 0.4141], ["N", 0.6667, 0.8333, 0.4141], ["N", 0.5, 0.0, 0.4141], ["N", 0.6667, 0.3333, 0.4141], ["N", 0.8333, 0.6667, 0.4141], ["N", 0.8333, 0.1667, 0.4141], ["Ga", 0.0, 0.5, 0.3728], ["Ga", 0.1667, 0.8333, 0.3728], ["Ga", 0.0, 0.0, 0.3728], ["Ga", 0.1667, 0.3333, 0.3728], ["Ga", 0.3333, 0.6667, 0.3728], ["Ga", 0.3333, 0.1667, 0.3728], ["Ga", 0.5, 0.5, 0.3728], ["Ga", 0.6667, 0.8333, 0.3728], ["Ga", 0.5, 0.0, 0.3728], ["Ga", 0.6667, 0.3333, 0.3728], ["Ga", 0.8333, 0.6667, 0.3728], ["Ga", 0.8333, 0.1667, 0.3728], ["N", 0.1667, 0.6667, 0.3593], ["N", 0.3333, 1.0, 0.3593], ["N", 0.1667, 0.1667, 0.3593], ["N", 0.3333, 0.5, 0.3593], ["N", 0.5, 0.8333, 0.3593], ["N", 0.5, 0.3333, 0.3593], ["N", 0.6667, 0.6667, 0.3593], ["N", 0.8333, 1.0, 0.3593], ["N", 0.6667, 0.1667, 0.3593], ["N", 0.8333, 0.5, 0.3593], ["N", 0.0, 0.8333, 0.3593], ["N", 1.0, 0.3333, 0.3593], ["H", 0.3333, 1.0, 0.3378], ["H", 0.1667, 0.1667, 0.3378], ["H", 0.3333, 0.5, 0.3378], ["H", 0.5, 0.8333, 0.3378], ["H", 0.6667, 0.6667, 0.3378], ["H", 0.6667, 0.1667, 0.3378], ["H", 0.8333, 0.5, 0.3378], ["H", 0.0, 0.8333, 0.3378], ["H", 1.0, 0.3333, 0.3378], ["Ga", 0.9994, 0.4993, 0.0006], ["Ga", 0.1663, 0.8334, 0.002], ["Ga", 0.0008, 0.0011, 0.9977], ["Ga", 0.16, 0.3326, 0.0006], ["Ga", 0.3321, 0.6576, 0.9987], ["Ga", 0.3333, 0.1689, 0.0013], ["Ga", 0.5015, 0.5004, 0.0036], ["Ga", 0.6737, 0.8283, 0.9977], ["Ga", 0.4972, 0.9973, 0.0], ["Ga", 0.6665, 0.3302, 0.9997], ["Ga", 0.837, 0.6658, 0.9995], ["Ga", 0.8305, 0.1644, 0.9994], ["N", 0.1692, 0.6653, 0.0131], ["N", 0.3332, 0.0012, 0.0139], ["N", 0.1662, 0.1683, 0.0134], ["N", 0.3303, 0.4941, 0.0147], ["N", 0.5012, 0.8287, 0.011], ["N", 0.5015, 0.3322, 0.0141], ["N", 0.6712, 0.6646, 0.0144], ["N", 0.8341, 1.0, 0.0125], ["N", 0.664, 0.1628, 0.0135], ["N", 0.8328, 0.4975, 0.0134], ["N", 0.9999, 0.8349, 0.0135], ["N", 0.9951, 0.3321, 0.0139], ["Ga", 0.1673, 0.6662, 0.0546], ["Ga", 0.3337, 0.0004, 0.055], ["Ga", 0.166, 0.1666, 0.0545], ["Ga", 0.3323, 0.499, 0.0553], ["Ga", 0.5007, 0.8324, 0.0535], ["Ga", 0.5005, 0.3329, 0.0551], ["Ga", 0.6684, 0.6675, 0.055], ["Ga", 0.8336, 1.0, 0.0538], ["Ga", 0.6667, 0.1663, 0.0546], ["Ga", 0.833, 0.4999, 0.0546], ["Ga", 0.9994, 0.834, 0.0545], ["Ga", 0.999, 0.333, 0.0549], ["N", 0.0, 0.5, 0.0683], ["N", 0.1667, 0.8333, 0.0683], ["N", 0.0, 0.0, 0.0683], ["N", 0.1667, 0.3333, 0.0683], ["N", 0.3333, 0.6667, 0.0683], ["N", 0.3333, 0.1667, 0.0683], ["N", 0.5, 0.5, 0.0683], ["N", 0.6667, 0.8333, 0.0683], ["N", 0.5, 0.0, 0.0683], ["N", 0.6667, 0.3333, 0.0683], ["N", 0.8333, 0.6667, 0.0683], ["N", 0.8333, 0.1667, 0.0683], ["Ga", 0.0, 0.5, 0.1096], ["Ga", 0.1667, 0.8333, 0.1096], ["Ga", 0.0, 0.0, 0.1096], ["Ga", 0.1667, 0.3333, 0.1096], ["Ga", 0.3333, 0.6667, 0.1096], ["Ga", 0.3333, 0.1667, 0.1096], ["Ga", 0.5, 0.5, 0.1096], ["Ga", 0.6667, 0.8333, 0.1096], ["Ga", 0.5, 0.0, 0.1096], ["Ga", 0.6667, 0.3333, 0.1096], ["Ga", 0.8333, 0.6667, 0.1096], ["Ga", 0.8333, 0.1667, 0.1096], ["N", 0.1667, 0.6667, 0.1231], ["N", 0.3333, 1.0, 0.1231], ["N", 0.1667, 0.1667, 0.1231], ["N", 0.3333, 0.5, 0.1231], ["N", 0.5, 0.8333, 0.1231], ["N", 0.5, 0.3333, 0.1231], ["N", 0.6667, 0.6667, 0.1231], ["N", 0.8333, 1.0, 0.1231], ["N", 0.6667, 0.1667, 0.1231], ["N", 0.8333, 0.5, 0.1231], ["N", 0.0, 0.8333, 0.1231], ["N", 1.0, 0.3333, 0.1231], ["Ga", 0.1667, 0.6667, 0.1644], ["Ga", 0.3333, 1.0, 0.1644], ["Ga", 0.1667, 0.1667, 0.1644], ["Ga", 0.3333, 0.5, 0.1644], ["Ga", 0.5, 0.8333, 0.1644], ["Ga", 0.5, 0.3333, 0.1644], ["Ga", 0.6667, 0.6667, 0.1644], ["Ga", 0.8333, 1.0, 0.1644], ["Ga", 0.6667, 0.1667, 0.1644], ["Ga", 0.8333, 0.5, 0.1644], ["Ga", 0.0, 0.8333, 0.1644], ["Ga", 1.0, 0.3333, 0.1644], ["N", 0.0, 0.5, 0.1779], ["N", 0.1667, 0.8333, 0.1779], ["N", 0.0, 0.0, 0.1779], ["N", 0.1667, 0.3333, 0.1779], ["N", 0.3333, 0.6667, 0.1779], ["N", 0.3333, 0.1667, 0.1779], ["N", 0.5, 0.5, 0.1779], ["N", 0.6667, 0.8333, 0.1779], ["N", 0.5, 0.0, 0.1779], ["N", 0.6667, 0.3333, 0.1779], ["N", 0.8333, 0.6667, 0.1779], ["N", 0.8333, 0.1667, 0.1779], ["Ga", 0.0, 0.5, 0.2192], ["Ga", 0.1667, 0.8333, 0.2192], ["Ga", 0.0, 0.0, 0.2192], ["Ga", 0.1667, 0.3333, 0.2192], ["Ga", 0.3333, 0.6667, 0.2192], ["Ga", 0.3333, 0.1667, 0.2192], ["Ga", 0.5, 0.5, 0.2192], ["Ga", 0.6667, 0.8333, 0.2192], ["Ga", 0.5, 0.0, 0.2192], ["Ga", 0.6667, 0.3333, 0.2192], ["Ga", 0.8333, 0.6667, 0.2192], ["Ga", 0.8333, 0.1667, 0.2192], ["N", 0.1667, 0.6667, 0.2327], ["N", 0.3333, 1.0, 0.2327], ["N", 0.1667, 0.1667, 0.2327], ["N", 0.3333, 0.5, 0.2327], ["N", 0.5, 0.8333, 0.2327], ["N", 0.5, 0.3333, 0.2327], ["N", 0.6667, 0.6667, 0.2327], ["N", 0.8333, 1.0, 0.2327], ["N", 0.6667, 0.1667, 0.2327], ["N", 0.8333, 0.5, 0.2327], ["N", 0.0, 0.8333, 0.2327], ["N", 1.0, 0.3333, 0.2327], ["H", 0.3333, 1.0, 0.2542], ["H", 0.1667, 0.1667, 0.2542], ["H", 0.3333, 0.5, 0.2542], ["H", 0.5, 0.8333, 0.2542], ["H", 0.6667, 0.6667, 0.2542], ["H", 0.6667, 0.1667, 0.2542], ["H", 0.8333, 0.5, 0.2542], ["H", 0.0, 0.8333, 0.2542], ["H", 1.0, 0.3333, 0.2542], ["O", 0.7306, 0.8273, 0.9023], ["O", 0.4932, 0.1711, 0.9173], ["O", 0.5752, 0.9474, 0.9145], ["Sn", 0.0745, 0.2228, 0.8659], ["Sn", 0.3213, 0.0027, 0.937], ["Sn", 0.2167, 0.0767, 0.8202], ["Sn", 0.9746, 0.3417, 0.9343], ["O", 0.0258, 0.017, 0.9597], ["O", 0.0322, 0.0949, 0.7454], ["O", 0.9988, 0.4981, 0.8211], ["Sn", 0.575, 0.8571, 0.7089], ["Si", 0.576, 0.81, 0.9037], ["O", 0.1788, 0.0147, 0.6723], ["Si", 0.5608, 0.1338, 0.8255], ["O", 0.3709, 0.9157, 0.6881], ["O", 0.5062, 0.018, 0.6315], ["O", 0.5061, 0.9995, 0.8465], ["Sn", 0.4495, 0.0745, 0.7156], ["Si", 0.9615, 0.6289, 0.7461], ["O", 0.1306, 0.6899, 0.7437], ["O", 0.8543, 0.7643, 0.8586], ["O", 0.0813, 0.2933, 0.7963], ["O", 0.6871, 0.9992, 0.6772], ["O", 0.3852, 0.5116, 0.8157], ["O", 0.2397, 0.9852, 0.8562], ["Sn", 0.1407, 0.1028, 0.7075], ["O", 0.8714, 0.6644, 0.961], ["O", 0.3168, 0.2348, 0.7892], ["O", 0.0402, 0.5258, 0.9081], ["O", 0.623, 0.4969, 0.6801], ["O", 0.9809, 0.9776, 0.6304], ["O", 0.2496, 0.251, 0.8435], ["Sn", 0.0113, 0.83, 0.6555], ["O", 0.0331, 0.8992, 0.7149], ["Si", 0.7705, 0.6039, 0.8483], ["Sn", 0.6763, 0.171, 0.6549], ["O", 0.1162, 0.7238, 0.8613], ["O", 0.0619, 0.2467, 0.9083], ["O", 0.5942, 0.387, 0.7896], ["O", 0.84, 0.6785, 0.6322], ["O", 0.0184, 0.973, 0.81], ["O", 0.9153, 0.7316, 0.7607], ["Sn", 0.9999, 0.5167, 0.8656], ["Sn", 0.5233, 0.354, 0.9369], ["O", 0.3668, 0.6694, 0.7264], ["Sn", 0.8414, 0.998, 0.6543], ["O", 0.8184, 0.1812, 0.9605], ["O", 0.362, 0.0447, 0.7554], ["O", 0.4835, 0.6625, 0.9211], ["Sn", 0.0458, 0.6773, 0.9366], ["Sn", 0.3057, 0.8505, 0.8444], ["Si", 0.4028, 0.5403, 0.9434], ["O", 0.3686, 0.8099, 0.7705], ["O", 0.8106, 0.2974, 0.6825], ["O", 0.2707, 0.925, 0.8051], ["O", 0.1554, 0.5152, 0.6761], ["O", 0.7062, 0.8084, 0.9611], ["O", 0.6845, 0.8304, 0.8202], ["O", 0.012, 0.1433, 0.6812], ["O", 0.3376, 0.3741, 0.6757], ["Sn", 0.141, 0.3379, 0.6669], ["Sn", 0.1768, 0.4841, 0.8132], ["O", 0.654, 0.5238, 0.9167], ["O", 0.0085, 0.5062, 0.9609], ["Sn", 0.0922, 0.8928, 0.8858], ["O", 0.8119, 0.6041, 0.8157], ["O", 0.3605, 0.179, 0.6309], ["O", 0.8137, 0.5042, 0.8658], ["Sn", 0.5114, 0.6898, 0.8372], ["O", 0.0228, 0.0179, 0.8713], ["Sn", 0.4535, 0.3738, 0.8211], ["Sn", 0.4576, 0.2914, 0.7563], ["Sn", 0.3357, 0.9973, 0.6531], ["Sn", 0.5, 0.3439, 0.6542], ["O", 0.6783, 0.8253, 0.632], ["O", 0.6031, 0.2684, 0.7329], ["O", 0.3144, 0.5909, 0.9621], ["O", 0.2017, 0.0628, 0.9137], ["O", 0.7198, 0.2623, 0.826], ["O", 0.5057, 0.5061, 0.9643], ["Sn", 0.8055, 0.3553, 0.721], ["Sn", 0.6499, 0.1343, 0.9335], ["O", 0.8971, 0.2648, 0.7394], ["O", 0.6508, 0.3157, 0.9609], ["O", 0.4952, 0.7658, 0.873], ["O", 0.8867, 0.4801, 0.7649], ["O", 0.1922, 0.3444, 0.7196], ["O", 0.3418, 0.1899, 0.7187], ["Sn", 0.8944, 0.8796, 0.7425], ["O", 0.0898, 0.7091, 0.6674], ["O", 0.6571, 0.321, 0.6316], ["O", 0.2194, 0.8363, 0.9106], ["O", 0.323, 0.6926, 0.8273], ["O", 0.4777, 0.4706, 0.7436], ["O", 0.8174, 0.1446, 0.6311], ["O", 0.4832, 0.0131, 0.961], ["O", 0.3357, 0.1813, 0.961], ["Sn", 0.1588, 0.1851, 0.9383], ["O", 0.7066, 0.8361, 0.735], ["O", 0.4535, 0.1961, 0.8316], ["O", 0.1356, 0.291, 0.6282], ["O", 0.8069, 0.2686, 0.9098], ["O", 0.8888, 0.5591, 0.7162], ["O", 0.0105, 0.4998, 0.63], ["O", 0.2053, 0.5297, 0.7697], ["Si", 0.3885, 0.9588, 0.7799], ["O", 0.2818, 0.6848, 0.6325], ["Sn", 0.8711, 0.9363, 0.839], ["Sn", 0.0716, 0.2951, 0.755], ["Si", 0.2656, 0.6744, 0.7516], ["O", 0.5939, 0.5406, 0.8473], ["O", 0.8955, 0.1255, 0.8453], ["Sn", 0.8022, 0.4336, 0.8027], ["O", 0.5074, 0.1792, 0.6757], ["O", 0.8403, 0.8308, 0.6756], ["O", 0.1806, 0.8365, 0.963], ["O", 0.5258, 0.5091, 0.6293], ["O", 0.1245, 0.4253, 0.857], ["O", 0.1753, 0.8858, 0.6263], ["O", 0.9476, 0.7525, 0.9117], ["O", 0.3414, 0.3835, 0.9269], ["Si", 0.1344, 0.6083, 0.6508], ["Sn", 0.7639, 0.718, 0.9321], ["O", 0.5377, 0.0664, 0.7937], ["Sn", 0.3987, 0.5071, 0.7103], ["Sn", 0.6694, 0.6647, 0.6563], ["O", 0.5319, 0.6825, 0.6866], ["O", 0.1128, 0.3119, 0.9617], ["O", 0.5673, 0.0009, 0.7305]]}, "definitions": "The barrier for holes is the channel's valence edge less the insulator's, and that for electrons is the insulator's conduction edge less the channel's. By our own rule, the glass's valence edge passes over one filled level for every 20 anions, which in oxides usually puts it 0.2 to 0.7 eV under the highest, and with nitrogen can put it further. Its conduction edge passes over up to as many empty levels that are spread over fewer than ten atoms.", "run_times": ["r²SCAN and HSE06 on the channel's crystal (4 atoms): 11 s on 16 vCPUs (Intel Xeon).", "melt, quench and vibrations of the glass with PET-MAD, 6 runs (105 atoms): 2,353 to 2,868 s each on 4 vCPUs (AMD EPYC).", "r²SCAN relaxation of the glass in the DFT code, 6 runs (105 atoms): 140 to 431 s each on 16 vCPUs (AMD EPYC, Intel Xeon).", "levels of the glass in the DFT code, once with HSE06 and twice with dielectric-dependent PBE0, 6 runs (105 atoms): 284 to 977 s each on 16 vCPUs (AMD EPYC, Intel Xeon).", "melt and quench of the insulator on the channel with PET-MAD, 10 runs (297 atoms): 939 to 1,932 s each on 16 vCPUs (AMD EPYC).", "r²SCAN relaxation of the stack in the DFT code, 10 runs (387 atoms): 397 to 1,516 s each on 16 vCPUs (Intel Xeon)."]}